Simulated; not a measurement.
{"formula": "KAgYBr5", "space_group": "C2/c", "property": "band gap", "method": {"name": "HSE06, without phonons or spin–orbit coupling, but for the values that name the coupling", "program": "dft"}, "structure": {"cell": {"a": 8.807, "b": 12.475, "c": 10.12, "beta": 107.86}, "sites": [["K", "4e", 0, 0.3718, 0.25], ["Ag", "4e", 0, 0.6707, 0.25], ["Y", "4a", 0, 0, 0], ["Br", "4e", 0, 0.0983, 0.25], ["Br", "8f", 0.1342, 0.1913, 0.6163], ["Br", "8f", 0.1892, 0.4296, 0.9728]], "relaxed_in": "r²SCAN+rVV10", "starting_structure": "a calculated one from the Alexandria database"}, "values": {"band_gap_eV": 4.36, "gap_type": "direct", "valence_top_at": "Γ", "conduction_bottom_at": "Γ", "least_direct_gap_eV": 4.36, "band_gap_with_spin_orbit_eV": 4.32}, "ground_state": {"method": "r²SCAN+rVV10", "program": "dft", "energy_above_hull_meV_per_atom": 53, "band_gap_eV": 3.51, "magnetic_order": "none"}, "notes_on_the_results": {"notes": ["The gap with spin–orbit coupling is HSE06's, less the 0.04 eV that the coupling takes from the gap in r²SCAN on this structure."], "on_the_method": {"known_error": "In our tests on ten ionic halides to which it gave 4 to 6 eV, HSE06 was 1.1 to 2.6 eV narrower than the measured band gap."}}, "run_times": {"this_property": ["HSE06 single point with band energies (16 atoms, 12 k-points, bands at 4 k-points): 38 s on 16 vCPUs (Intel Xeon).", "r²SCAN single point (16 atoms, 18 k-points): 16 s on 4 vCPUs (Intel Xeon).", "r²SCAN single point (16 atoms, 84 k-points): 13 s on 16 vCPUs (Intel Xeon).", "r²SCAN single point with band energies (16 atoms, 18 k-points, bands at 55 k-points): 18 s on 16 vCPUs (Intel Xeon).", "r²SCAN single point with band energies (16 atoms, 18 k-points, bands at 5 k-points): 23 s on 4 vCPUs (Intel Xeon).", "r²SCAN+SOC single point with band energies (16 atoms, 18 k-points, with a search for the band edges over many further k-points): 25 s on 16 vCPUs (Intel Xeon).", "Together these used 28 vCPU-minutes.", "Of these, the runs added for a study of the band edges with spin–orbit coupling (methods run: r²SCAN, r²SCAN+SOC) used 18 vCPU-minutes.", "A calculation may also rest on runs that weren't added for it."]}}